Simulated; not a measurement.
{"formula": "Al4SnS7", "space_group": "Pc", "property": "spin–orbit splittings at the band edges", "method": {"name": "r²SCAN with spin–orbit coupling", "program": "dft", "known_error": "In our tests on 11 semiconductors with no atom heavier than tellurium, r²SCAN's split-off energies were typically 5% under the measured ones (in Carrier and Wei, arXiv:cond-mat/0403409), while its gaps are usually too narrow, and its spin splittings have had only one test against measurement (Sakano et al., arXiv:1205.3005)."}, "notes": ["The bands, and so the gap, were made self-consistent with spin–orbit coupling, with no atom moved.", "Coordinates of k are in the reciprocal axes of the conventional cell.", "The remaining notes are on the crystal's structure and ground state.", "The gap in r²SCAN is typically 20 to 30% too narrow, by our tests."], "structure": {"cell": {"a": 7.304, "b": 6.405, "c": 12.457, "beta": 106.12}, "sites": [["Al", "2a", 0, 0.0602, 0], ["Al", "2a", 0.249, 0.424, 0.5068], ["Al", "2a", 0.3688, 0.2471, 0.2401], ["Al", "2a", 0.5043, 0.0725, 0.0016], ["Sn", "2a", 0.8462, 0.3676, 0.1958], ["S", "2a", 0.0922, 0.0666, 0.1895], ["S", "2a", 0.2184, 0.2433, 0.9328], ["S", "2a", 0.3605, 0.423, 0.6901], ["S", "2a", 0.47, 0.2592, 0.4339], ["S", "2a", 0.5983, 0.0612, 0.1912], ["S", "2a", 0.7328, 0.2526, 0.9565], ["S", "2a", 0.9667, 0.2685, 0.4374]], "relaxed_in": "r²SCAN", "starting_structure": "a guess, made by putting other elements into another crystal's structure, and relaxing or resizing it with learned potentials"}, "values": {"r²SCAN_gap_without_the_coupling_eV": 3.23, "r²SCAN_gap_with_the_coupling_eV": 3.18, "valence_top_at": "zone-boundary point k = (0.5, 0, 0)", "conduction_bottom_at": "near k = (0, 0.21, 0)", "valence_spin_splitting_meV": 0, "valence_spin_splitting_coefficient_α_eV_Å": "under 0.05", "conduction_spin_splitting_meV": 88}, "ground_state": {"method": "r²SCAN", "program": "dft", "energy_above_hull_meV_per_atom": 0, "magnetic_order": "none"}, "notes_on_the_results": {"notes": ["Without the coupling, neither edge is a threefold level that lies clear of the other bands, so no split-off energy is given.", "Spins at the valence edge: the band's two branches lie within 1 meV of each other. Near the zone-boundary point k = (0.5, 0, 0) they have no splitting that is linear in k, or one with a coefficient under 0.05 eV Å. The fit gives about 0.028, which is too small to be resolved here.", "Spins at the conduction edge: the band's two branches lie 88 meV apart, with their spins roughly along [1 0 0]. The edge is a valley away from the k-points at which time reversal makes them meet, so it has no linear coefficient. Of such points the band comes nearest to the edge at Γ, 30 meV higher, near which its branches part by 2αk, with α of 0.28 eV Å along [0 1 0], 0.08 roughly along [3 0 −1], and next to nothing at right angles to both."]}, "run_times": {"this_property": ["r²SCAN+SOC single point with band energies (24 atoms, 24 k-points, with a search for the band edges over many further k-points): 2.3 min on 16 vCPUs (AMD EPYC)."]}}